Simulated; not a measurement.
{"material": "β-Al₀.₂₅In₀.₅Ga₁.₂₅O₃/β-In₀.₂₅Ga₁.₇₅O₃ on β-Ga₂O₃(010)", "family": "junctions of β-Ga₂O₃'s alloys", "design": {"substrate": "beta-Ga2O3", "face": "010", "first": "beta-Al0.25In0.5Ga1.25O3", "second": "beta-In0.25Ga1.75O3"}, "junction": "β-Al₀.₂₅In₀.₅Ga₁.₂₅O₃/β-In₀.₂₅Ga₁.₇₅O₃ on β-Ga₂O₃(010)", "structure": "β-gallia", "substrate": "β-Ga₂O₃", "face": "(010)", "method": {"program": "dft", "version": "0.2.0 for most permittivities and relaxations of superlattices", "settings": "PAW at 520 eV. Each layer is relaxed in r²SCAN as a strained bulk crystal. Its band edges are those of a dielectric-dependent hybrid, which is PBE0 with its share of exact exchange set once to the inverse of the layer's electronic permittivity in r²SCAN. r²SCAN adds the shifts from a finer k-mesh and from spin–orbit coupling. The potentials at the atoms of an r²SCAN superlattice line up the two layers, whose middles are held while the interfaces relax, and the barriers are the mean of its two interfaces'."}, "check_against_measurements": {"summary": "The barrier for electrons was compared with 10 measured junctions of β-(Al,Ga)₂O₃ on β-Ga₂O₃ (Bhuiyan et al., 2020, 2021 and 2023; Wakabayashi et al., 2018), each a valence offset from photoemission plus measured gaps, with up to 52% Al, which was rounded to eighths. Its mean error was 0.07 eV in a value and 0.12 eV in a change between two junctions, but nine of the ten come from one laboratory and are uncertain by 0.15 to 0.2 eV, and four are on (100), which isn't offered here since its calculated value depends by up to 0.2 eV on where the alloy's cell is cut. The barrier for holes, on which the type of alignment rests, failed its check, and the face's effect, alloys with In or more Al, other substrates and the gaps are unchecked.", "properties": {"barrier for electrons": {"bar": "met", "least_change_taken_as_resolved": "0.2 eV"}}, "failed": {"barrier for holes": "an error in a change of 0.133 eV, against a bar of 0.06 and 0.125 for predicting no change"}}, "warnings": "An alloy is one small ordered cell, the interfaces are undoped, and the atoms don't vibrate. Whether a layer could be grown, or would relax its strain, separate or take another structure, is untested.", "definitions": "The barrier for electrons is the second layer's conduction edge less the first's, and that for holes is the first's valence edge less the second's. Of the four methods, the last is the result, and the only one that the check against measurements speaks of. The substrate only sets the lattice in the plane. Strain is positive under tension, against a lattice that in an alloy is interpolated linearly between calculated ones.", "barriers_from_the_first_layer_into_the_second_eV": {"r²SCAN": {"electrons": 0.083, "holes": 0.196}, "HSE06": {"electrons": 0.114, "holes": 0.209}, "dielectric-dependent hybrid": {"electrons": 0.094, "holes": 0.171}, "that hybrid with spin–orbit coupling": {"electrons": 0.094, "holes": 0.17}}, "calculated_alignment": "between straddling and staggered, as one barrier is under 0.1 eV", "layers": [{"material": "β-Al₀.₂₅In₀.₅Ga₁.₂₅O₃", "is_an_ordered_model_of_an_alloy": true, "strains_along_the_cell_vectors_in_the_plane_percent": [-1.38, -2.45], "principal_strains_in_the_plane_percent": [-3.1, -1.11], "strain_along_the_growth_percent": 1.56, "mean_bonds_A": {"In–O": 2.13, "Al–O": 1.965, "Ga–O": 2.013, "Ga–O in tetrahedra": 1.839}, "electronic_permittivity_r2scan": 3.72, "share_of_exact_exchange": 0.269, "orbitals_of_the_edges_r2scan": {"valence": {"O 2p": 0.985, "Ga 3d": 0.011}, "conduction": {"O 2s": 0.292, "O 2p": 0.061, "In 5s": 0.196, "In 5p": 0.008, "Al 3s": 0.04, "Ga 4s": 0.389, "Ga 4p": 0.012}}, "gap_eV": {"r²SCAN": 2.587, "HSE06": 3.676, "dielectric-dependent hybrid": 4.58, "that hybrid with spin–orbit coupling": 4.582}, "structure_before_relaxing_A": {"symbols": ["O", "O", "O", "O", "O", "O", "O", "O", "O", "O", "O", "O", "In", "In", "Al", "Ga", "Ga", "Ga", "Ga", "Ga"], "cell": [[5.809, 0.0, 0.0], [-2.925066, 11.899769, 0.0], [0.0, 0.0, 3.157062]], "positions": [[0.156354, 1.963462, 0.0], [2.764431, 2.05866, 0.0], [0.04208, 5.902285, 0.0], [2.841854, 5.997484, 0.0], [0.119503, 9.841109, 0.0], [2.72758, 9.936307, 0.0], [4.304387, 0.047599, 1.578531], [1.582036, 3.891225, 1.578531], [4.190113, 3.986423, 1.578531], [-1.306179, 7.913346, 1.578531], [1.301898, 8.008545, 1.578531], [-1.420453, 11.85217, 1.578531], [2.990452, 4.045922, 0.0], [-0.106518, 7.853848, 0.0], [1.356015, 1.903963, 1.578531], [1.527919, 9.995806, 1.578531], [4.354899, 1.070979, 0.0], [-1.470965, 10.82879, 0.0], [-0.008432, 4.878905, 1.578531], [2.892366, 7.020864, 1.578531]]}, "structure_after_relaxing_A": {"symbols": ["O", "O", "O", "O", "O", "O", "O", "O", "O", "O", "O", "O", "In", "In", "Al", "Ga", "Ga", "Ga", "Ga", "Ga"], "cell": [[5.809, 0.0, 0.0], [-2.925066, 11.899769, 0.0], [0.0, 0.0, 3.165765]], "positions": [[0.203464, 1.845783, -0.0], [2.67586, 1.873616, 0.0], [0.049843, 5.74516, -0.0], [2.825002, 6.118782, 0.0], [0.179458, 10.02687, -0.0], [2.751245, 10.048528, -0.0], [4.339961, 0.11527, 1.582882], [1.483257, 3.700347, 1.582882], [4.283417, 3.840409, 1.582882], [-1.41233, 8.013077, 1.582882], [1.376556, 8.134524, 1.582882], [-1.459439, 11.873457, 1.582882], [2.944301, 4.003379, 0.0], [-0.081469, 7.884607, -0.0], [1.30467, 1.785459, 1.582882], [1.595114, 10.135021, 1.582882], [4.351385, 1.062431, 0.0], [-1.442604, 10.926703, -0.0], [0.000137, 4.782432, 1.582882], [2.871512, 7.081836, 1.582882]]}}, {"material": "β-In₀.₂₅Ga₁.₇₅O₃", "is_an_ordered_model_of_an_alloy": true, "strains_along_the_cell_vectors_in_the_plane_percent": [-0.89, -1.46], "principal_strains_in_the_plane_percent": [-1.8, -0.75], "strain_along_the_growth_percent": 0.91, "mean_bonds_A": {"In–O": 2.131, "Ga–O": 2.003, "Ga–O in tetrahedra": 1.841}, "electronic_permittivity_r2scan": 3.8, "share_of_exact_exchange": 0.263, "orbitals_of_the_edges_r2scan": {"valence": {"O 2p": 0.984, "Ga 3d": 0.012}, "conduction": {"O 2s": 0.313, "O 2p": 0.016, "In 5s": 0.104, "Ga 4s": 0.558, "Ga 4p": 0.008}}, "gap_eV": {"r²SCAN": 2.866, "HSE06": 3.999, "dielectric-dependent hybrid": 4.845, "that hybrid with spin–orbit coupling": 4.846}, "structure_before_relaxing_A": {"symbols": ["O", "O", "O", "O", "O", "O", "O", "O", "O", "O", "O", "O", "In", "Ga", "Ga", "Ga", "Ga", "Ga", "Ga", "Ga"], "cell": [[5.809, 0.0, 0.0], [-2.925066, 11.899769, 0.0], [0.0, 0.0, 3.109887]], "positions": [[0.156354, 1.963462, 0.0], [2.764431, 2.05866, 0.0], [0.04208, 5.902285, 0.0], [2.841854, 5.997484, 0.0], [0.119503, 9.841109, 0.0], [2.72758, 9.936307, 0.0], [4.304387, 0.047599, 1.554943], [1.582036, 3.891225, 1.554943], [4.190113, 3.986423, 1.554943], [-1.306179, 7.913346, 1.554943], [1.301898, 8.008545, 1.554943], [-1.420453, 11.85217, 1.554943], [2.990452, 4.045922, 0.0], [-0.106518, 7.853848, 0.0], [1.356015, 1.903963, 1.554943], [1.527919, 9.995806, 1.554943], [4.354899, 1.070979, 0.0], [-1.470965, 10.82879, 0.0], [-0.008432, 4.878905, 1.554943], [2.892366, 7.020864, 1.554943]]}, "structure_after_relaxing_A": {"symbols": ["O", "O", "O", "O", "O", "O", "O", "O", "O", "O", "O", "O", "In", "Ga", "Ga", "Ga", "Ga", "Ga", "Ga", "Ga"], "cell": [[5.809, 0.0, 0.0], [-2.925066, 11.899769, 0.0], [0.0, 0.0, 3.114015]], "positions": [[0.124388, 1.845906, 0.0], [2.699925, 1.914198, 0.0], [0.081473, 5.960516, -0.0], [2.884806, 6.1848, -0.0], [0.124481, 9.860143, -0.0], [2.716073, 9.915965, 0.0], [4.298058, 0.012219, 1.557008], [1.491757, 3.828511, 1.557008], [4.354042, 3.953221, 1.557008], [-1.255547, 7.968567, 1.557008], [1.29488, 8.059449, 1.557008], [-1.4658, 11.780909, 1.557008], [2.986466, 4.070566, -0.0], [-0.081876, 7.893461, -0.0], [1.287049, 1.800405, 1.557008], [1.520232, 10.016515, 1.557008], [4.311477, 0.996902, 0.0], [-1.484358, 10.798468, 0.0], [0.034155, 4.96661, 1.557008], [2.917659, 7.170362, 1.557008]]}}], "superlattice": {"thicknesses_A": {"β-Al₀.₂₅In₀.₅Ga₁.₂₅O₃": 11.1, "β-In₀.₂₅Ga₁.₇₅O₃": 10.9}, "atoms_held": [2, 5, 9, 12, 16, 19, 22, 25, 29, 32, 36, 39, 44, 47, 50, 53, 58, 61, 64, 67, 71, 74, 78, 81, 85, 88, 93, 96, 100, 103, 107, 110, 113, 116, 121, 124, 127, 130, 135, 138], "structure_before_relaxing_A": {"symbols": ["O", "O", "O", "O", "O", "O", "O", "O", "O", "O", "O", "O", "O", "O", "O", "O", "O", "O", "O", "O", "O", "O", "O", "O", "O", "O", "O", "O", "O", "O", "O", "O", "O", "O", "O", "O", "O", "O", "O", "O", "O", "O", "In", "In", "In", "In", "In", "In", "In", "Al", "Al", "Al", "Ga", "Ga", "Ga", "Ga", "Ga", "Ga", "Ga", "Ga", "Ga", "Ga", "Ga", "Ga", "Ga", "Ga", "Ga", "Ga", "Ga", "Ga", "O", "O", "O", "O", "O", "O", "O", "O", "O", "O", "O", "O", "O", "O", "O", "O", "O", "O", "O", "O", "O", "O", "O", "O", "O", "O", "O", "O", "O", "O", "O", "O", "O", "O", "O", "O", "O", "O", "O", "O", "O", "O", "In", "In", "In", "Ga", "Ga", "Ga", "Ga", "Ga", "Ga", "Ga", "Ga", "Ga", "Ga", "Ga", "Ga", "Ga", "Ga", "Ga", "Ga", "Ga", "Ga", "Ga", "Ga", "Ga", "Ga", "Ga", "Ga", "Ga"], "cell": [[5.809, 0.0, 0.0], [-2.925066, 11.899769, 0.0], [0.0, 0.0, 21.97923]], "positions": [[0.203464, 1.845783, 0.0], [0.203464, 1.845783, 3.165765], [0.203464, 1.845783, 6.33153], [0.203464, 1.845783, 9.497295], [2.67586, 1.873616, 3.165765], [2.67586, 1.873616, 6.33153], [2.67586, 1.873616, 9.497295], [0.049843, 5.74516, 0.0], [0.049843, 5.74516, 3.165765], [0.049843, 5.74516, 6.33153], [0.049843, 5.74516, 9.497295], [2.825002, 6.118782, 3.165765], [2.825002, 6.118782, 6.33153], [2.825002, 6.118782, 9.497295], [0.179458, 10.02687, 0.0], [0.179458, 10.02687, 3.165765], [0.179458, 10.02687, 6.33153], [0.179458, 10.02687, 9.497295], [2.751245, 10.048528, 3.165765], [2.751245, 10.048528, 6.33153], [2.751245, 10.048528, 9.497295], [4.339961, 0.11527, 1.582882], [4.339961, 0.11527, 4.748647], [4.339961, 0.11527, 7.914412], [1.483257, 3.700347, 1.582882], [1.483257, 3.700347, 4.748647], [1.483257, 3.700347, 7.914412], [1.483257, 3.700347, 11.080177], [4.283417, 3.840409, 1.582882], [4.283417, 3.840409, 4.748647], [4.283417, 3.840409, 7.914412], [-1.41233, 8.013077, 1.582882], [-1.41233, 8.013077, 4.748647], [-1.41233, 8.013077, 7.914412], [-1.41233, 8.013077, 11.080177], [1.376556, 8.134524, 1.582882], [1.376556, 8.134524, 4.748647], [1.376556, 8.134524, 7.914412], [-1.459439, 11.873457, 1.582882], [-1.459439, 11.873457, 4.748647], [-1.459439, 11.873457, 7.914412], [-1.459439, 11.873457, 11.080177], [2.944301, 4.003379, 0.0], [2.944301, 4.003379, 3.165765], [2.944301, 4.003379, 6.33153], [2.944301, 4.003379, 9.497295], [-0.081469, 7.884607, 3.165765], [-0.081469, 7.884607, 6.33153], [-0.081469, 7.884607, 9.497295], [1.30467, 1.785459, 1.582882], [1.30467, 1.785459, 4.748647], [1.30467, 1.785459, 7.914412], [1.595114, 10.135021, 1.582882], [1.595114, 10.135021, 4.748647], [1.595114, 10.135021, 7.914412], [1.595114, 10.135021, 11.080177], [4.351385, 1.062431, 0.0], [4.351385, 1.062431, 3.165765], [4.351385, 1.062431, 6.33153], [4.351385, 1.062431, 9.497295], [-1.442604, 10.926703, 3.165765], [-1.442604, 10.926703, 6.33153], [-1.442604, 10.926703, 9.497295], [0.000137, 4.782432, 1.582882], [0.000137, 4.782432, 4.748647], [0.000137, 4.782432, 7.914412], [2.871512, 7.081836, 1.582882], [2.871512, 7.081836, 4.748647], [2.871512, 7.081836, 7.914412], [2.871512, 7.081836, 11.080177], [0.124388, 1.845906, 12.637185], [0.124388, 1.845906, 15.7512], [0.124388, 1.845906, 18.865215], [2.699925, 1.914198, 12.637185], [2.699925, 1.914198, 15.7512], [2.699925, 1.914198, 18.865215], [2.699925, 1.914198, -0.0], [0.081473, 5.960516, 12.637185], [0.081473, 5.960516, 15.7512], [0.081473, 5.960516, 18.865215], [2.884806, 6.1848, 12.637185], [2.884806, 6.1848, 15.7512], [2.884806, 6.1848, 18.865215], [2.884806, 6.1848, -0.0], [0.124481, 9.860143, 12.637185], [0.124481, 9.860143, 15.7512], [0.124481, 9.860143, 18.865215], [2.716073, 9.915965, 12.637185], [2.716073, 9.915965, 15.7512], [2.716073, 9.915965, 18.865215], [2.716073, 9.915965, -0.0], [4.298058, 0.012219, 11.080178], [4.298058, 0.012219, 14.194193], [4.298058, 0.012219, 17.308208], [4.298058, 0.012219, 20.422223], [1.491757, 3.828511, 14.194193], [1.491757, 3.828511, 17.308208], [1.491757, 3.828511, 20.422223], [4.354042, 3.953221, 11.080178], [4.354042, 3.953221, 14.194193], [4.354042, 3.953221, 17.308208], [4.354042, 3.953221, 20.422223], [-1.255547, 7.968567, 14.194193], [-1.255547, 7.968567, 17.308208], [-1.255547, 7.968567, 20.422223], [1.29488, 8.059449, 11.080178], [1.29488, 8.059449, 14.194193], [1.29488, 8.059449, 17.308208], [1.29488, 8.059449, 20.422223], [-1.4658, 11.780909, 14.194193], [-1.4658, 11.780909, 17.308208], [-1.4658, 11.780909, 20.422223], [2.986466, 4.070566, 12.637185], [2.986466, 4.070566, 15.7512], [2.986466, 4.070566, 18.865215], [-0.081876, 7.893461, 12.637185], [-0.081876, 7.893461, 15.7512], [-0.081876, 7.893461, 18.865215], [-0.081876, 7.893461, -0.0], [1.287049, 1.800405, 11.080178], [1.287049, 1.800405, 14.194193], [1.287049, 1.800405, 17.308208], [1.287049, 1.800405, 20.422223], [1.520232, 10.016515, 14.194193], [1.520232, 10.016515, 17.308208], [1.520232, 10.016515, 20.422223], [4.311477, 0.996902, 12.637185], [4.311477, 0.996902, 15.7512], [4.311477, 0.996902, 18.865215], [-1.484358, 10.798468, 12.637185], [-1.484358, 10.798468, 15.7512], [-1.484358, 10.798468, 18.865215], [-1.484358, 10.798468, -0.0], [0.034155, 4.96661, 11.080178], [0.034155, 4.96661, 14.194193], [0.034155, 4.96661, 17.308208], [0.034155, 4.96661, 20.422223], [2.917659, 7.170362, 14.194193], [2.917659, 7.170362, 17.308208], [2.917659, 7.170362, 20.422223]]}, "structure_after_relaxing_A": {"symbols": ["O", "O", "O", "O", "O", "O", "O", "O", "O", "O", "O", "O", "O", "O", "O", "O", "O", "O", "O", "O", "O", "O", "O", "O", "O", "O", "O", "O", "O", "O", "O", "O", "O", "O", "O", "O", "O", "O", "O", "O", "O", "O", "In", "In", "In", "In", "In", "In", "In", "Al", "Al", "Al", "Ga", "Ga", "Ga", "Ga", "Ga", "Ga", "Ga", "Ga", "Ga", "Ga", "Ga", "Ga", "Ga", "Ga", "Ga", "Ga", "Ga", "Ga", "O", "O", "O", "O", "O", "O", "O", "O", "O", "O", "O", "O", "O", "O", "O", "O", "O", "O", "O", "O", "O", "O", "O", "O", "O", "O", "O", "O", "O", "O", "O", "O", "O", "O", "O", "O", "O", "O", "O", "O", "O", "O", "In", "In", "In", "Ga", "Ga", "Ga", "Ga", "Ga", "Ga", "Ga", "Ga", "Ga", "Ga", "Ga", "Ga", "Ga", "Ga", "Ga", "Ga", "Ga", "Ga", "Ga", "Ga", "Ga", "Ga", "Ga", "Ga", "Ga"], "cell": [[5.809, 0.0, 0.0], [-2.925066, 11.899769, 0.0], [0.0, 0.0, 21.97923]], "positions": [[0.164192, 1.843778, 0.091776], [0.20467, 1.829872, 3.173032], [0.203464, 1.845783, 6.33153], [0.165074, 1.850744, 9.422563], [2.68072, 1.889451, 3.151816], [2.67586, 1.873616, 6.33153], [2.682654, 1.896668, 9.440675], [0.073508, 5.933421, 0.046192], [0.087193, 5.767335, 3.191505], [0.049843, 5.74516, 6.33153], [0.079741, 5.771889, 9.463958], [2.872618, 6.171409, 3.131729], [2.825002, 6.118782, 6.33153], [2.875853, 6.176936, 9.525718], [0.128786, 9.888074, 0.008132], [0.170605, 10.009526, 3.167806], [0.179458, 10.02687, 6.33153], [0.170547, 10.004875, 9.495664], [2.754308, 10.006522, 3.161787], [2.751245, 10.048528, 6.33153], [2.743191, 9.989536, 9.49467], [4.317179, 0.059979, 1.603303], [4.339961, 0.11527, 4.748647], [4.330866, 0.08736, 7.900199], [1.481444, 3.738972, 1.588082], [1.483257, 3.700347, 4.748647], [1.49011, 3.71077, 7.911138], [1.49517, 3.793597, 11.072363], [4.314631, 3.912373, 1.598856], [4.283417, 3.840409, 4.748647], [4.280613, 3.858106, 7.911708], [-1.324418, 7.988388, 1.427868], [-1.41233, 8.013077, 4.748647], [-1.408134, 8.030567, 7.927457], [-1.333548, 7.998869, 11.232808], [1.334007, 8.101442, 1.495338], [1.376556, 8.134524, 4.748647], [1.363339, 8.126117, 7.925206], [-1.457654, 11.855684, 1.584211], [-1.459439, 11.873457, 4.748647], [-1.462869, 11.867356, 7.915721], [-1.459776, 11.806695, 11.071738], [2.976257, 4.033789, 0.017321], [2.947554, 4.041353, 3.160276], [2.944301, 4.003379, 6.33153], [2.953707, 4.046006, 9.496707], [-0.100027, 7.879391, 3.12695], [-0.081469, 7.884607, 6.33153], [-0.104036, 7.875739, 9.542015], [1.320654, 1.79386, 1.615205], [1.30467, 1.785459, 4.748647], [1.317182, 1.79062, 7.89404], [1.562872, 10.076861, 1.593791], [1.595114, 10.135021, 4.748647], [1.585404, 10.107606, 7.901935], [1.553951, 10.078626, 11.059737], [4.333305, 1.024377, 0.038755], [4.347656, 1.056655, 3.16216], [4.351385, 1.062431, 6.33153], [4.328235, 1.040511, 9.471698], [-1.45308, 10.916976, 3.170292], [-1.442604, 10.926703, 6.33153], [-1.462014, 10.889421, 9.475085], [0.025233, 4.871428, 1.572372], [0.000137, 4.782432, 4.748647], [0.004346, 4.784562, 7.906552], [2.897362, 7.130547, 1.53129], [2.871512, 7.081836, 4.748647], [2.873344, 7.095911, 7.915762], [2.892779, 7.133364, 11.122723], [0.128466, 1.864103, 12.622615], [0.124388, 1.845906, 15.7512], [0.126688, 1.845725, 18.876745], [2.695893, 1.901802, 12.642525], [2.699925, 1.914198, 15.7512], [2.699501, 1.915645, 18.86983], [2.692192, 1.898085, 0.07525], [0.0618, 5.941502, 12.609898], [0.081473, 5.960516, 15.7512], [0.082282, 5.955229, 18.876479], [2.851751, 6.137052, 12.663827], [2.884806, 6.1848, 15.7512], [2.878649, 6.176651, 18.861155], [2.852898, 6.137032, -0.014483], [0.131721, 9.886762, 12.64439], [0.124481, 9.860143, 15.7512], [0.122312, 9.865036, 18.876248], [2.711848, 9.975953, 12.63492], [2.716073, 9.915965, 15.7512], [2.710534, 9.933693, 18.878627], [2.721617, 9.988694, 0.019423], [4.323017, 0.073204, 11.049814], [4.301101, 0.027318, 14.190612], [4.298058, 0.012219, 17.308208], [4.306214, 0.047484, 20.44728], [1.489477, 3.826653, 14.197535], [1.491757, 3.828511, 17.308208], [1.485641, 3.815949, 20.436409], [4.32278, 3.895524, 11.058247], [4.35797, 3.949817, 14.195867], [4.354042, 3.953221, 17.308208], [4.352986, 3.941501, 20.439407], [-1.260318, 7.961829, 14.213501], [-1.255547, 7.968567, 17.308208], [-1.255288, 7.94545, 20.408608], [1.327965, 8.09801, 11.164971], [1.298414, 8.062939, 14.193721], [1.29488, 8.059449, 17.308208], [1.303221, 8.06851, 20.434321], [-1.466249, 11.786039, 14.198322], [-1.4658, 11.780909, 17.308208], [-1.457726, 11.798168, 20.434882], [2.985285, 4.034012, 12.641858], [2.986466, 4.070566, 15.7512], [2.986936, 4.060614, 18.872041], [-0.073529, 7.907757, 12.684333], [-0.081876, 7.893461, 15.7512], [-0.080866, 7.896988, 18.861111], [-0.073001, 7.906609, -0.034329], [1.270548, 1.798018, 11.037694], [1.285699, 1.799074, 14.189766], [1.287049, 1.800405, 17.308208], [1.268497, 1.802473, 20.458118], [1.523568, 10.035828, 14.187839], [1.520232, 10.016515, 17.308208], [1.524416, 10.046666, 20.447091], [4.318169, 1.010768, 12.630103], [4.311477, 0.996902, 15.7512], [4.310514, 0.999902, 18.870635], [-1.472741, 10.820516, 12.628734], [-1.484358, 10.798468, 15.7512], [-1.4851, 10.812452, 18.877792], [-1.466041, 10.846348, 0.037842], [0.013562, 4.887289, 11.083495], [0.035496, 4.966843, 14.188533], [0.034155, 4.96661, 17.308208], [0.030147, 4.965475, 20.441636], [2.915959, 7.159352, 14.196918], [2.917659, 7.170362, 17.308208], [2.914843, 7.152815, 20.42229]]}}, "run_times": ["r²SCAN relaxation of a strained layer in the DFT code, 2 runs (20 atoms): 35 to 55 s each on 16 vCPUs (AMD EPYC).", "r²SCAN bands and permittivity of a strained layer in the DFT code, 2 runs (20 atoms): 321 to 620 s each on 16 vCPUs (AMD EPYC, Intel Xeon).", "r²SCAN, HSE06, dielectric-dependent hybrid and spin–orbit levels of a strained layer in the DFT code, 2 runs (20 atoms): 89 to 257 s each on 16 vCPUs (AMD EPYC, Intel Xeon).", "r²SCAN relaxation of the superlattice (140 atoms): 131 s on 16 vCPUs (AMD EPYC)."]}